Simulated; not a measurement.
{"formula": "Ca2Pt3Al5", "space_group": "Cmc2_1", "property": "orbital make-up of the electronic states", "method": {"name": "r²SCAN, with Löwdin's projections of the states", "program": "our DFT code", "known_error": "In our tests on 61 crystals, our DFT code and VASP agreed within 0.05 eV on a centre and 1 point on a share nine times in ten, but another choice of orbitals often changes a share by 10 to 60% of itself, and typically moves a centre by 0.1 eV, or by 0.3 for an early metal's d and 0.7 for a metal's p."}, "notes": ["Our DFT code projects the states on free atoms' orbitals, made orthogonal by Löwdin's method, and our own script averages over energy, so counts and shares are approximate.", "A shell's centre is the mean energy of the middle 80% of its filled states, over all its element's atoms, and its marks are the means around their 10% and 90% points. Its count includes its share of the bonds, so a formally empty shell has one too.", "Energies are from the Fermi level, and states are counted down to −12 eV, or −17 for Al 3p. A shell may have gaps between its marks, so its centre is a mean and needn't be a level. Weight in a distant band can pull a mark far out, and the centre too.", "Densities of states are of both spins, and are converged to about 5%, except beside narrow peaks and in dips. Those at the Fermi level are averaged over about 0.1 eV, so beside a steep edge they take in its tail.", "The rest of the states lies in shells that aren't named, such as most elements' outer s, or in no orbital, as between the atoms. Most metals' empty p shells aren't projected on, so their neighbours' counts and shares take in part of that weight.", "The empty d shell of Ca is projected on for the shares, and not for the counts.", "The d shell of Ca is wide enough to take in part of the neighbours' states, so its weight at the Fermi level can be too high.", "These states are calculated without spin–orbit coupling, which would split Pt 5d."], "values": {"filled_shells": {"Pt 5d": {"electrons_per_atom": 9.1, "centre_eV": -3.94, "lower_mark_eV": -5.3, "upper_mark_eV": -2.5}, "Al 3p": {"electrons_per_atom": 2.3, "centre_eV": -3.29, "lower_mark_eV": -7.0, "upper_mark_eV": -0.4}}, "states_at_the_fermi_level_per_eV_per_atom": 0.43, "mean_states_per_eV_per_atom_in_ranges_from_the_fermi_level": {"−1.5 to 0 eV": 0.41, "−0.3 to 0 eV": 0.43, "0 to 0.3 eV": 0.45, "0 to 1.5 eV": 0.37}, "shares_at_the_fermi_level_percent": {"Al 3p": 52, "Ca 3d": 18, "Pt 5d": 14, "the rest": 16}, "states_at_the_fermi_level_per_eV_per_atom_of_its_element": {"Ca 3d": 0.38, "Pt 5d": 0.21, "Al 3p": 0.45}}, "structure": {"cell": {"a": 4.303, "b": 24.906, "c": 6.803}, "sites": [["Ca", "4a", 0, 0.0204, 0], ["Ca", "4a", 0, 0.3241, 0.054], ["Pt", "4a", 0, 0.1091, 0.751], ["Pt", "4a", 0, 0.2726, 0.5745], ["Pt", "4a", 0, 0.4482, 0.7866], ["Al", "4a", 0, 0.1005, 0.3697], ["Al", "4a", 0, 0.2066, 0.8727], ["Al", "4a", 0, 0.2125, 0.2687], ["Al", "4a", 0, 0.3731, 0.5121], ["Al", "4a", 0, 0.4447, 0.1687]], "relaxed_in": "r²SCAN", "starting_structure": "a calculated one from the Alexandria database"}, "ground_state": {"method": "r²SCAN", "program": "our DFT code", "energy_above_hull_meV_per_atom": 66, "magnetic_order": "none"}, "notes_on_the_results": {"notes": ["Within 1.5 eV of the Fermi level the density of states, per eV and atom and averaged over about 0.1 eV, is highest (0.46) at +0.10 eV. Within 1.5 eV of the Fermi level it is lowest (0.24) at the upper end of that range."]}, "run_times": {"this_property": ["Our DFT code, r²SCAN single point with density of states, 2 runs (20 atoms, 405 k-points, 2,560-point k-mesh for the density of states): 2.7 to 3.0 min each on 16 vCPUs (AMD EPYC).", "Of these, the runs added for the analysis of the shells (methods run: r²SCAN) used 47 vCPU-minutes.", "Of these, the runs added for the analysis of the Fermi level (methods run: r²SCAN) used 43 vCPU-minutes.", "A calculation may also rest on runs that weren't added for it."]}}